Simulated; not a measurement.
{"formula": "SrPd4Al8", "space_group": "I4/mmm", "property": "optical response and colour of a metal", "method": {"name": "r²SCAN", "program": "dft", "known_error": "In our tests on 21 metals, its reflectance near 633 nm missed the measured one by 4 percentage points in the median, but by 19 to 28 in copper, TiN and AuAl₂, and in an earlier test by 38 in VN."}, "notes": ["The spectrum is that of independent particles, without local fields or spin–orbit coupling. The free electrons' damping isn't calculated, but taken as 0.1 eV. The transitions between bands are smeared by 0.1 eV, and their lifetimes, which would smooth peaks and dips, are left out.", "A reflectance is a flat surface's at normal incidence, and the colour is that of its mirror reflection in daylight. They and ε are means over polarisations. The film is free-standing and has that mean ε, and the sunlight is AM1.5G. The sphere is far smaller than the wavelength, and a value for a range is a mean over photon energy. The dip is the lowest clear local minimum from 390 to 750 nm, and its place is only rough.", "The lowest plasmon is taken as the first energy at which ε₁ rises through zero with an ε₂ under 2, or under 5 if that zero is sharp. The strongest peak of energy loss can lie far higher. Over 8 eV ε₁ often grazes zero, so the plasmon can be many eV wide, and another zero could have counted. Its energy hasn't been tested against measurement."], "values": {"unscreened_plasma_energy_of_free_electrons_eV": 4.5, "least_unscreened_plasma_energy_over_polarisations_eV": 3.91, "polarisation_of_plasmon_and_onset": "across c", "lowest_plasmon_eV": 15.09, "interband_onset_eV": null, "reflectance_percent": {"450 nm": 51, "550 nm": 53, "633 nm": 53, "650 nm": 54}, "permittivity_at_633_nm": {"ε1": -1.1, "ε2": 16}, "dip_in_reflectance": {"wavelength_nm": 460, "reflectance_percent": 50}, "interband_ε2": {"0.5 eV": 62, "0.75 eV": 39, "1 eV": 34, "1.25 eV": 37, "1.5 eV": 27, "2 eV": 16, "3 eV": 16, "5 eV": 6.4}, "plasmonic_quality_−ε1/ε2_at_633_nm": 0.07, "colour_CIELAB": {"L*": 78, "a*": -1, "b*": 2, "C*": 2}, "sunlight_absorbed_by_an_opaque_piece_percent": 39, "daylight_through_a_10_nm_film_percent": 26, "width_of_hyperbolic_range_eV": 0.0, "absorption_of_a_small_sphere_in_water_um2_per_um3": {"400 to 700 nm": 15, "700 to 1350 nm": 5.0}, "mean_interband_ε2_from_800_to_2500_nm": 37}, "structure": {"cell": {"a": 8.9, "c": 5.418}, "sites": [["Sr", "2a", 0, 0, 0], ["Pd", "8f", 0.25, 0.25, 0.25], ["Al", "8i", 0.3507, 0, 0], ["Al", "8j", 0.2736, 0.5, 0]], "relaxed_in": "r²SCAN", "starting_structure": "a calculated one from the Alexandria database"}, "ground_state": {"method": "r²SCAN", "program": "dft", "energy_above_hull_meV_per_atom": 38, "magnetic_order": "none"}, "notes_on_the_results": {"notes": ["The free electrons' plasma energy is 4.50 eV (4.8 across c and 3.9 along c). The plasmon is given for light polarised across c, where the crystal conducts best. With the transitions between bands, the lowest plasmon lies at 15.09 eV, where that polarisation's ε₁ rises through zero and ε₂, with the free electrons' part, is 0.75.", "For light polarised across c, the ε₂ of the transitions between bands is already over 1 at 0.3 eV, the lowest energy that is looked at, so no onset is given. A clear window, in which it stays under 1 just above the plasmon, is looked for only where the plasmon lies under 5 eV.", "At 633 nm, by axis, ε is −4.8 + 15i across c and 6.4 + 16i along c. Depending on the polarisation, it reflects 57% across c and 45% along c, a contrast of 11 points by the unrounded values.", "The absorption of a small sphere of it in water has no strong, clear peak between 0.5 and 5 eV, but rises to 83 μm² per μm³ by 5 eV. The sphere's plasmon needs ε₁ near −3.5 and a small ε₂.", "From 1.68 eV to 2.92 eV, ε₁ is negative for one polarisation and positive for another. But to count as hyperbolic it has to be larger in size than ε₂ in both, and no such range is 0.05 eV wide. Within that stretch it comes nearest at 1.91 eV, where ε is −6.2 + 15i across c and 6.1 + 15i along c."]}, "run_times": {"this_property": ["r²SCAN single point with independent-particle optics (13 atoms, 320 k-points, 80-point k-mesh for the optics, 145 bands, k·p interpolation between the k-points): 92 s on 4 vCPUs (AMD EPYC)."]}}